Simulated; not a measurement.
{"formula": "LiGdF4", "space_group": "I4_1/a", "property": "the electronic and static permittivities, Born charges and optical vibrations at Γ", "method": {"name": "the dielectric response, starting from the crystal as relaxed in r²SCAN+rVV10", "program": "our DFT code", "run_in": "r²SCAN+rVV10, with HSE06's ε∞", "as_run": ["Our DFT code calculated the vibrations at Γ and the Born charges in r²SCAN+rVV10, from the forces and the Berry phases with atoms moved, for the relaxed crystal, in its magnetic order. Perturbation theory here doesn't take that functional with spin, so the electronic permittivity is HSE06's, on the same structure. In our tests HSE06's electronic permittivity was 5% below the measured one in MnO, and 7 to 25% below PBEsol+U's in four oxides."], "by_quantity": ["birefringence: HSE06, on the structure from r²SCAN+rVV10, of the electrons alone, at long wavelengths; in size", "electronic permittivity: HSE06, on the structure from r²SCAN+rVV10", "refractive index: HSE06, on the structure from r²SCAN+rVV10, of the electrons alone, at long wavelengths"], "in_general": "Perturbation theory gives the electronic permittivity and, except in most magnets, the Born charges. Where it can't take the ground state's functional, another stands in. Harmonic vibrations give the ions' part. Against measurements, r²SCAN's electronic permittivity was typically 5% off (HSE06's 2%), at worst 31% high or 66% low, and the top frequency 3%. Across 120 crystals, r²SCAN's static permittivity was typically 4% off below 20, and 21% above. Our DFT code gives the electrons' response and force constants. A repeat uses VASP. Our own scripts take slopes where runs give only forces or Berry phases, impose symmetry and sum rules, find the modes, and apply Gonze and Lee's formulas."}, "notes": ["Our DFT code calculated the vibrations at Γ and the Born charges in r²SCAN+rVV10, from the forces and the Berry phases with atoms moved, for the relaxed crystal, in its magnetic order. Perturbation theory here doesn't take that functional with spin, so the electronic permittivity is HSE06's, on the same structure. In our tests HSE06's electronic permittivity was 5% below the measured one in MnO, and 7 to 25% below PBEsol+U's in four oxides."], "structure": {"origin_choice": 2, "cell": {"a": 5.178, "c": 10.931}, "sites": [["Li", "4a", 0, 0.25, 0.125], ["Gd", "4b", 0, 0.25, 0.625], ["F", "16f", 0.1598, 0.027, 0.7943]], "relaxed_in": "r²SCAN+rVV10", "starting_structure": "a calculated one, made by putting other elements into a structure from the Materials Project or the Crystallography Open Database and relaxing it with the learned potential PET-OMat"}, "values": {"electronic_permittivity": "2.24 (in HSE06, on the structure from r²SCAN+rVV10)", "static_permittivity": 7.9, "refractive_index": "1.497 (in HSE06, on the structure from r²SCAN+rVV10)", "birefringence": "0.035 (in HSE06, on the structure from r²SCAN+rVV10)", "lowest_optical_vibration_at_Γ_in_cm⁻¹": "118 (in r²SCAN+rVV10)", "highest_vibration_at_Γ_without_the_longitudinal_shift_in_cm⁻¹": "481 (in r²SCAN+rVV10)", "highest_vibration_at_Γ_with_the_longitudinal_shift_in_cm⁻¹": 587}, "notes_on_the_results": {"notes": ["Electronic permittivity ε∞, with the ions held: 2.21 in the plane of a and b and 2.31 along c, with a mean of 2.24. Well below the gap and above the vibrations, the mean gives a refractive index of 1.497, and the birefringence is 0.035, with the higher index for a field along c.", "Born charges in e, as means over directions: Li +1.10, Gd +3.67, F −1.19 (principal values −1.66, −1.19 and −0.74).", "Static permittivity, with the ions free and the cell held: 7.98 in the plane of a and b and 7.83 along c, with a mean of 7.93. Of the 5.69 that the ions add to the mean, 2.03 comes from the vibration at 125 cm⁻¹ (kinetic energy 90% F), 0.95 from that at 193 cm⁻¹ (86% F and 11% Gd) and 0.88 from that at 279 cm⁻¹ (74% F and 19% Gd). The polar vibrations' mean frequency, weighted by what each adds and taken over inverse squares, is 177 cm⁻¹.", "Optical vibrations at Γ, without the longitudinal shift, run from 118 to 481 cm⁻¹, and number 33. The lowest one's kinetic energy is 68% Gd and 31% F, and the highest one's 73% Li and 27% F. With the field that a long polar wave brings, the highest frequency in any direction is 587 cm⁻¹, and that vibration's kinetic energy is 62% Li and 34% F.", "For comparison, the crystal was relaxed again and calculated wholly in PBEsol, without dispersion forces. Its volume there is 0.8% larger. That gives a mean electronic permittivity of 2.47 and a static one of 8.70, with the lowest vibration at 119 cm⁻¹."]}, "run_times": {"this_calculation": ["Our DFT code, r²SCAN+rVV10 finite-difference Γ-point phonons with their ground state (12 atoms, 75 k-points, spin-polarised): 18 min on 16 vCPUs (AMD EPYC).", "Our DFT code, r²SCAN+rVV10 single point with Berry-phase polarisation (12 atoms, 5×5×5 k-mesh, spin-polarised): 47 s on 4 vCPUs (AMD EPYC).", "Our DFT code, r²SCAN+rVV10 single point with Berry-phase polarisation, 10 runs (12 atoms, 5×5×5 k-mesh, spin-polarised): 20 to 52 s each on 16 vCPUs (AMD EPYC), summing to 5.4 min.", "Our DFT code, HSE06 single point (12 atoms, 16 k-points, spin-polarised): 13 s on 16 vCPUs (AMD EPYC).", "Our DFT code, HSE06 DFPT permittivity and Born charges with their ground state (12 atoms, 16 k-points, spin-polarised): 2.8 min on 16 vCPUs (AMD EPYC).", "Our DFT code, PBEsol single point, 2 runs (12 atoms, spin-polarised): 6 s (75 k-points) and 11 s (245 k-points) on 4 vCPUs (AMD EPYC).", "Our DFT code, PBEsol relaxation (12 atoms, 75 k-points, spin-polarised, 6 steps): 10 s on 4 vCPUs (AMD EPYC).", "Our DFT code, PBEsol single point with band energies (12 atoms, 245 k-points, bands at 82 k-points, spin-polarised): 8 s on 16 vCPUs (AMD EPYC).", "Our DFT code, PBEsol single point with band energies (12 atoms, 245 k-points, bands at 26 k-points, spin-polarised): 12 s on 4 vCPUs (AMD EPYC).", "Our DFT code, PBEsol DFPT Γ-point phonons, permittivity and Born charges with their ground state (12 atoms, 75 k-points, spin-polarised): 1.9 min on 16 vCPUs (AMD EPYC).", "Together these used 7.6 vCPU-hours."]}}